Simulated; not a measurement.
{"formula": "SrMn(AsO4)2", "space_group": "C2/m", "property": "magnetic ground state among collinear orders", "method": {"name": "r²SCAN+U (U = 1.7 eV on Mn)", "program": "dft", "known_error": "On oxides and halides with a U in our tests, it told rightly whether a magnet has a net moment or is an antiferromagnet in 158 of 184, missed measured ordered moments by 0.3 μB on average, and gave an order to 10 of 11 that really have none. Its competing phases and elements may have used one too. Put on one zero, their energies agreed within 0.13 meV per atom in nine of ten, but about one magnetic run in fifty ended in another state."}, "notes": ["The moments are spins alone, and a site's is that within a sphere whose radius is about 0.4 of its atom's shortest bond.", "In our tests on oxides, the gap in r²SCAN with a U missed measured ones by 0.5 eV on average, and was about as often too wide as too narrow."], "caution": "Some of these results are doubtful; see the notes after them.", "structure": {"cell": {"a": 8.001, "b": 5.353, "c": 7.369, "beta": 93.81}, "sites": [["Sr", "2a", 0, 0, 0], ["Mn", "2c", 0, 0, 0.5], ["As", "4i", 0.3694, 0, 0.7036], ["O", "4i", 0.2325, 0, 0.5203], ["O", "4i", 0.3058, 0, 0.9128], ["O", "8j", 0.0046, 0.2423, 0.3104]], "relaxed_in": "r²SCAN+U (U = 1.7 eV on Mn)", "starting_structure": "a calculated one from the Alexandria database"}, "values": {"magnetic_order": "antiferromagnetic", "kind_of_order_is_decided_in_this_method": true, "net_moment_μB_per_formula_unit": 0.0, "site_moments_μB": {"Mn": [2.57, -2.57]}, "list_of_orders": [{"order": "the ground state's order (spins opposed in half of the Mn–Mn pairs at 4.81 Å and all at 7.37 Å)", "energy_meV_per_magnetic_atom": -5.2}, {"order": "spins opposed in half of the Mn–Mn pairs at 4.81 Å and none at 7.37 Å", "energy_meV_per_magnetic_atom": -5.1}, {"order": "spins opposed in all of the Mn–Mn pairs at 4.81 Å and all at 7.37 Å", "energy_meV_per_magnetic_atom": -3.1}, {"order": "spins opposed in all of the Mn–Mn pairs at 4.81 Å and none at 7.37 Å", "energy_meV_per_magnetic_atom": -2.9}, {"order": "parallel spins", "energy_meV_per_magnetic_atom": 0}]}, "ground_state": {"method": "r²SCAN+U", "program": "dft", "energy_above_hull_meV_per_atom": 32}, "notes_on_the_results": {"notes": ["By their coarse meshes of k-points, the list's energies can be several meV off.", "Spins are opposed in half of the Mn–Mn pairs at 4.81 Å and in all at 5.35 Å. The spins form alternating (1 1 −1) layers, 3.9 Å apart.", "This is the lowest state found from seven collinear starts. The list's distances and energies, per Mn, are from rougher runs with fewer k-points, on the structure relaxed from parallel spins. With the full k-points, and relaxed only where that promised a gain, this state lies 5.2 meV per Mn below parallel spins. Relaxing this order promised next to no gain, so its structure is the one to which the parallel start relaxed. The list leaves out further states, from −0.1 up."]}}